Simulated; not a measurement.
{"formula": "La3CoAg", "space_group": "C2/m", "property": "relaxed structure and formation energy", "method": {"name": "r²SCAN", "program": "dft", "known_error": "On alloys and other crystals with few anions or none in our tests, it missed measured formation enthalpies by 0.05 eV per atom and volumes by 1.5% on average. Its competing phases and elements may have used any of our builds. Put on one zero, their energies agreed within 0.13 meV per atom in nine of ten, but about one magnetic run in fifty ended in another state."}, "notes": ["The hull is built from a list of measured and predicted phases of these elements, in the same method. Most of those were relaxed by a learned potential and then loosely by DFT, which in a few left the potential's cell as it was.", "In our tests the cohesive energies of 22 transition metals missed by 0.4 eV per atom on average, and a compound carries its elements' errors in proportion.", "The states at the Fermi level are averaged over about 0.1 eV.", "A label such as La1 counts that element's sites, in the structure's order.", "The formation energy is relative to double hcp La, ferromagnetic fcc Co (lower in r²SCAN than its usual form) and fcc Ag.", "r²SCAN puts the magnetic metals Cr, Fe and Co too low in energy beside many of their compounds, so one that has been made can seem unstable, most of all where that element is among its competing phases. In our tests, the formation energies of CoSb, Co₂P, Zr₂Co, HfCo₂, FeGe, FeSi and Cr₃Si lay about 0.1 to 0.2 eV per atom above measured ones, but those of Pt's alloys with Cr or Fe (CrPt₃, FePt, FePt₃ and Fe₃Pt) lay about as far below."], "structure": {"cell": {"a": 12.39, "b": 5.495, "c": 9.114, "beta": 115.03}, "sites": [["La", "4i", 0.0971, 0, 0.2416], ["La", "4i", 0.1674, 0, 0.6571], ["La", "4i", 0.3754, 0, 0.0917], ["Co", "4i", 0.1274, 0, 0.9406], ["Ag", "4i", 0.4024, 0, 0.5421]], "relaxed_in": "r²SCAN", "before_relaxation": {"source": "a calculated one from the Alexandria database", "space_group": "C2/m", "cell": {"a": 12.383, "b": 5.54, "c": 9.073, "beta": 114.02}, "sites": [["La", "4i", 0.1025, 0, 0.2383], ["La", "4i", 0.1628, 0, 0.6541], ["La", "4i", 0.3764, 0, 0.09], ["Co", "4i", 0.1285, 0, 0.9387], ["Ag", "4i", 0.4002, 0, 0.5457]]}}, "values": {"formation_energy_eV_per_atom": -0.077, "energy_above_hull_meV_per_atom": 67, "cohesive_energy_eV_per_atom": 3.95, "band_gap_eV": 0.0, "states_at_fermi_level_per_eV_per_atom": 0.72, "unenhanced_sommerfeld_coefficient_mJ_per_K2_per_mol_of_atoms": 1.7, "density_g_per_cm3": 6.89, "volume_Å3_per_atom": 28.11, "magnetic_order": "none", "dimensions_of_bonding": 3, "is_polar": false, "nearest_neighbours_Å": {"La–Co": 2.57, "Ag–Ag": 2.83}, "neighbours": {"La1": "2 Co at 2.57 and 2.92 Å (86° apart), 3 Ag (2 at 3.38 and 1 at 3.61 Å) and 6 La at 3.51 to 3.83 Å", "La2": "1 Co at 2.83 Å, 3 Ag (2 at 3.20 and 1 at 3.49 Å) and 8 La at 3.51 to 3.92 Å", "La3": "3 Co (2 at 2.76 and 1 at 2.79 Å), 1 Ag at 3.31 Å and 5 La (1 at 3.70, 2 at 3.71 and 2 at 3.76 Å)", "Co": "6 La at 2.57 to 2.92 Å [octahedron, uneven bonds, angles 82 to 96°]", "Ag": "1 Ag at 2.83 Å and 7 La at 3.20 to 3.61 Å"}, "shortest_distances_of_other_pairs_Å": {"Co–Co": 3.74}, "lowest_mixture_of_other_formulas": [{"formula": "LaAg", "space_group": "Pnma", "share_of_atoms": 0.4, "formation_energy_eV_per_atom": -0.268, "structure_is_by_analogy": true}, {"formula": "La4Co", "space_group": "I4_1/amd", "share_of_atoms": 0.333, "formation_energy_eV_per_atom": -0.05, "structure_is_from": "Alexandria"}, {"formula": "LaCo", "space_group": "P6_3/mmc", "share_of_atoms": 0.267, "formation_energy_eV_per_atom": -0.07, "structure_is_from": "our own calculations"}], "energy_above_that_mixture_meV_per_atom": 66}, "notes_on_the_results": {"notes": ["DFT reaches this structure both by itself and after a learned potential has taken the relaxation's first steps. No distortion of lower symmetry was looked for, except any that an order of spins or orbitals brings, so the crystal may be unstable against one.", "The crystal lies 67 meV per atom above another structure of this formula, one built by analogy with a form of La₃RuAg, in space group Pnma. That structure has a formation energy of −0.143 eV per atom and 28.3 Å³ per atom, and is listed with 20 atoms in its primitive cell. On its own mesh of k-points, that structure's gap is zero in r²SCAN.", "No lower state came from starting with parallel spins."]}, "run_times": {"relaxation_and_ground_state": ["The learned potential PET-OMat, first guess at the structure, which DFT may not use (10 atoms): 10 s on 4 vCPUs (Intel Xeon).", "r²SCAN single point, 3 runs (10 atoms): from 19 s (120 k-points, light settings) to 41 s (36 k-points, spin-polarised) on 4 vCPUs, summing to 89 s.", "r²SCAN single point, 3 runs (10 atoms): from 14 s (120 k-points, spin-polarised, light settings) to 19 s (384 k-points) on 16 vCPUs (AMD EPYC), summing to 50 s.", "r²SCAN relaxation, 2 runs (10 atoms): 11 s (60 k-points, 5 steps) and 41 s (147 k-points, 11 steps) on 16 vCPUs (AMD EPYC).", "r²SCAN single point with band energies (10 atoms, 192 k-points, bands at 242 k-points): 34 s on 16 vCPUs (AMD EPYC).", "Together these used 43 vCPU-minutes."]}}